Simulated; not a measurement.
{"formula": "RuO2", "space_group": "P2_1/c", "property": "a calculation that gave no result", "of": {"calculation": "magnetocrystalline anisotropy", "settings": {"functional": "r2SCAN", "self-consistent": false}}, "method": {"name": "magnetocrystalline anisotropy, for the crystal as relaxed in r²SCAN", "program": "dft"}, "notes": ["The remaining notes are on the crystal's structure and ground state.", "Without a U, r²SCAN can turn an insulating oxide or halide with moments into a metal.", "r²SCAN can give a metal moments that are too large, or that the real one lacks, and can choose the wrong order."], "caution": "The crystal's structure or ground state is in some doubt; see the notes after the results.", "structure": {"cell": {"a": 4.921, "b": 4.493, "c": 5.547, "beta": 95.49}, "sites": [["Ru", "4e", 0.2349, 0.0057, 0.1266], ["O", "4e", 0.085, 0.7257, 0.8793], ["O", "4e", 0.4154, 0.2174, 0.8696]], "relaxed_in": "r²SCAN", "starting_structure": "a calculated one from the Open Quantum Materials Database"}, "ground_state": {"method": "r²SCAN", "program": "dft", "energy_above_hull_meV_per_atom": 42, "magnetic_order": "antiferromagnetic"}, "notes_on_the_results": {"notes": ["The anisotropy is not settled, since the spins' response to spin–orbit coupling could not be solved.", "The remaining notes are on the crystal's structure and ground state.", "The crystal lies 42 meV per atom above another structure of this formula, a measured one (COD 9007541) in space group P4_2/mnm.", "The ground state leaves out spin–orbit coupling, which is strong on Ru, and can change or remove the moments, and with them the order and any gap."]}, "run_times": {"this_calculation": ["r²SCAN single point with force-theorem magnetic anisotropy, stopped by an error (12 atoms, 360 k-points, spin-polarised): 82 s on 16 vCPUs (AMD EPYC)."]}}